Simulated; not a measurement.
{"material": "amorphous Ti₈₄Zr₁₆ oxide", "nominal_atomic_percent": {"O": 66.67, "Ti": 28.0, "Zr": 5.33}, "how_its_cells_were_made": "The learned potential PET-MAD-S 1.6 cooled 6 melts of about 100 atoms (starting temperature 2900 to 3200 K) at 64 to 71 K/ps, with its pressure corrected to DFT's, to 45% of their starting temperature, and then to 300 K in a few ps. VASP, in r²SCAN+rVV10 without spin, then relaxed each glass's atoms and volume at 0 K. Springs kept the hot anions from pairing. So fast a quench leaves more disorder than a real glass has, and the composition may really crystallise or unmix.", "cell": "Number 6 of 6. One cell's values scatter about the glass's.", "atoms_in_the_cell": {"O": 66, "Ti": 28, "Zr": 5}, "structure": {"method": "A learned potential's quench, last relaxed in r²SCAN+rVV10 by our DFT code.", "cubic_cell_side_angstrom": 10.3, "positions_angstrom": {"O": [[3.14, 10.12, 9.13], [5.06, 3.14, 5.23], [2.14, 5.68, 9.67], [8.85, 7.1, 4.99], [3.23, 3.66, 0.45], [3.89, 0.81, 1.06], [8.61, 8.14, 7.31], [3.82, 6.88, 4.98], [1.32, 8.91, 7.5], [5.54, 5.55, 1.06], [7.57, 4.01, 1.3], [5.06, 8.91, 8.43], [5.93, 5.77, 4.07], [10.11, 4.86, 4.04], [2.69, 3.9, 7.75], [6.0, 0.76, 2.84], [2.31, 5.98, 1.84], [1.73, 8.42, 10.07], [8.21, 0.07, 1.31], [3.63, 1.59, 3.56], [8.99, 2.53, 5.81], [9.64, 9.61, 9.47], [4.17, 2.15, 8.87], [7.78, 4.88, 6.32], [2.82, 9.07, 2.16], [9.3, 2.27, 0.65], [4.63, 9.59, 4.3], [1.55, 1.61, 0.26], [0.99, 0.27, 2.16], [6.83, 1.27, 5.24], [5.21, 7.86, 2.48], [10.02, 5.06, 1.06], [1.47, 1.56, 7.99], [4.17, 4.32, 3.04], [0.52, 3.71, 9.12], [2.76, 6.68, 7.52], [6.75, 1.83, 10.2], [9.67, 9.57, 3.85], [2.42, 4.7, 4.92], [7.72, 4.43, 9.16], [5.16, 4.62, 9.01], [7.68, 7.57, 1.2], [7.14, 3.38, 3.7], [4.14, 7.22, 10.05], [1.45, 7.12, 3.99], [7.38, 8.66, 3.68], [9.39, 10.26, 6.21], [9.0, 1.94, 8.41], [10.25, 6.58, 8.99], [7.11, 10.13, 8.69], [3.5, 8.82, 6.67], [6.15, 6.94, 6.61], [9.35, 1.87, 3.14], [6.36, 2.96, 7.4], [6.71, 6.9, 9.0], [10.27, 8.03, 1.95], [0.62, 6.61, 6.46], [6.72, 9.13, 5.99], [1.08, 1.65, 5.54], [0.16, 4.34, 6.83], [4.1, 1.23, 6.43], [5.47, 2.97, 1.62], [4.8, 4.97, 6.68], [5.61, 9.37, 0.66], [1.66, 3.24, 2.56], [1.79, 9.38, 4.95]], "Ti": [[2.23, 7.59, 5.83], [9.24, 4.0, 10.18], [1.49, 5.05, 3.46], [9.82, 1.11, 4.86], [5.08, 1.11, 4.74], [2.23, 10.12, 0.61], [4.56, 3.13, 7.2], [0.47, 1.97, 1.87], [8.44, 0.68, 9.62], [6.43, 5.45, 7.73], [1.2, 8.83, 3.3], [6.27, 3.73, 10.16], [4.68, 9.73, 2.35], [6.1, 4.56, 2.66], [5.93, 7.48, 0.75], [3.64, 2.67, 2.16], [6.71, 8.35, 7.78], [1.37, 5.41, 7.89], [8.48, 8.86, 5.37], [7.16, 3.03, 5.65], [2.39, 2.81, 9.26], [3.56, 5.55, 0.51], [8.54, 8.83, 2.25], [3.25, 8.24, 8.59], [10.11, 8.32, 8.28], [9.45, 5.54, 5.62], [0.01, 2.56, 7.34], [4.27, 5.03, 4.89]], "Zr": [[5.66, 7.84, 4.68], [5.18, 0.4, 9.47], [2.32, 0.27, 6.63], [0.76, 6.73, 0.59], [7.47, 1.95, 2.08]]}}, "density": {"method": "The volume that VASP's r²SCAN+rVV10 gave after the learned potential's quench.", "known_error": "It was 4% from the measured density (root mean square) in 45 oxide glasses and dense films.", "g_per_cm3": 4.33}, "thermal_conductivity": {"method": "Calculated by the harmonic theory of Allen and Feldman, in r²SCAN+rVV10 without spin, by our plane-wave PAW DFT code. That relaxed the cell's atoms again at its volume, to 0.003 eV/Å, and found its force constants by perturbation theory, at 500 eV and Γ. They were interpolated to 4×4×4 wavevectors, with the long-ranged forces of the Born charges. A mode's diffusivity sums its couplings to the others by the heat flux, and we gave that sum's delta function a Gaussian's standard deviation of 1.3 meV, which is four spacings of the lower half of the modes. The modes have Bose–Einstein statistics, and the structure is frozen at every temperature. Anharmonicity, the long free paths of sound waves, any electrons' heat and a film's interfaces are left out.", "known_error": "It usually reads low, and it failed its check on films. For about 55 bulk oxide glasses at room temperature, it gave a median 0.8 of the measured value, and 0.65 to 1.1 for eight in ten. About a quarter of those were measured as diffusivities, which we multiplied by our own heat capacities. For 19 oxide and nitride films the median was 0.8 too, but that range was 0.5 to 1.6, and it predicted the changes between one laboratory's films no better than assuming none. In–Zn and In–Ga–Zn oxides read 0.45 to 0.75, and no oxide of Hf or Zr could be checked. Other temperatures are nearly unchecked, and the cold values can be much lower still, as Si₃N₄'s was at 100 K.", "at_300_k_w_per_m_k": 1.22, "along_x_y_and_z_at_300_k_w_per_m_k": [1.18, 1.2, 1.28], "by_temperature_w_per_m_k": {"100 K": 0.518, "150 K": 0.783, "200 K": 0.979, "250 K": 1.12, "300 K": 1.22, "400 K": 1.34, "500 K": 1.41, "600 K": 1.45}}, "dielectric_response": {"method": "Perturbation theory in r²SCAN+rVV10 by our DFT code, on a shifted 2×2×2 mesh, with the ions' part from the harmonic modes at Γ. One soft mode can dominate that part in a cell.", "known_error": "These weren't themselves checked against measurements. In 356 oxide cells both constants were a median 2% above those of a method in VASP, whose static constant erred by about 25% against measured oxides. That one was 1.6 to 1.8 times too high for five of nine films with much La or Zr, and only 0.4 to 0.6 of the four highest measured constants, those of Nb₂O₅, SrTa₂O₆, LaLuO₃ and a bismuth borate.", "electronic_dielectric_constant": 5.75, "static_dielectric_constant": 31.3, "mean_born_charges_e": {"O": -2.65, "Ti": 5.25, "Zr": 5.61}}, "run_times": ["r²SCAN+rVV10 relaxation, perturbation theory with a field and Allen–Feldman sums in our DFT code (99 atoms): 512 s on 16 vCPUs (AMD EPYC)."]}